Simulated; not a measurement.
{"formula": "LaAlWO6", "space_group": "P312", "property": "dielectric response", "method": {"name": "r²SCAN perturbation theory, at 0 K", "program": "dft", "known_error": "In our tests against measurements, in r²SCAN, electronic permittivities under 5, in transition metals' compounds, were typically 10% off (4 crystals), and static ones from 20 to 40 were 16% off (20, mostly measured at room temperature)."}, "notes": ["The indices and the reflectance, at normal incidence, hold well below the gap and above the vibrations, and the polarisability is by Clausius and Mossotti's relation. A single permittivity is a mean over directions, and the single index and the reflectance follow from the mean electronic permittivity. The principal indices are listed lowest first, and the birefringence is their spread.", "Tensors have x along a and y in the plane of a and b, and a Born tensor is that of the atom at its site's listed position, with a row for each direction of the field.", "The listed frequencies are harmonic, at Γ and transverse, with each degenerate set given once. Stability away from Γ wasn't calculated.", "The static permittivity is for a cell that keeps its shape, so it leaves out any part from a piezoelectric strain.", "The values leave out spin–orbit coupling.", "The remaining notes are on the crystal's structure and ground state.", "In a wide-gap oxide of Ti, V, Nb, Ta, Mo or W, the gap in r²SCAN is typically 0 to 15% below the measured edge of absorption, by our tests."], "structure": {"cell": {"a": 5.065, "c": 5.185}, "sites": [["La", "1a", 0, 0, 0], ["Al", "1d", "1/3", "2/3", 0.5], ["W", "1f", "2/3", "1/3", 0.5], ["O", "6l", 0.002, 0.3804, 0.7057]], "relaxed_in": "r²SCAN", "starting_structure": "a calculated one from the Alexandria database"}, "values": {"static_permittivity": 26.8, "electronic_permittivity": 4.14, "ionic_permittivity": 22.7, "refractive_index": 2.04, "principal_refractive_indices": [2.009, 2.048, 2.048], "birefringence": 0.039, "reflectance_below_the_gap": 0.116, "electronic_polarisability_Å3_per_formula_unit": 14.1, "static_permittivity_tensor": [[23.8, 0, 0], [0, 23.8, 0], [0, 0, 32.9]], "electronic_permittivity_tensor": [[4.19, 0, 0], [0, 4.19, 0], [0, 0, 4.04]], "born_charges_e": [{"site": "La", "mean": 4.66, "tensor": [[4.22, 0, 0], [0, 4.22, 0], [0, 0, 5.53]]}, {"site": "Al", "mean": 3.0, "tensor": [[3.71, 0, 0], [0, 3.71, 0], [0, 0, 1.57]]}, {"site": "W", "mean": 6.83, "tensor": [[7.13, 0, 0], [0, 7.13, 0], [0, 0, 6.22]]}, {"site": "O", "mean": -2.41, "tensor": [[-3.22, -0.16, -1.06], [0, -1.8, 0.51], [-1.13, 0.5, -2.22]]}], "infrared_active_frequencies_cm-1": [102, 109, 159, 223, 273, 279, 371, 449, 494, 512, 593, 627, 650], "permittivity_that_each_adds": [8.09, 6.72, 0.06, 0.57, 2.0, 0.61, 0.81, 1.24, 1.57, 0.39, 0.03, 0.47, 0.12], "other_optical_frequencies_cm-1": [329, 634, 823], "highest_polar_longitudinal_frequency_cm-1": 786}, "ground_state": {"method": "r²SCAN", "program": "dft", "energy_above_hull_meV_per_atom": 41, "magnetic_order": "none"}, "notes_on_the_results": {"notes": ["Of the 22.7 that the ions add to the mean permittivity, 8.09 comes from the vibration at 102 cm⁻¹ (kinetic energy 44% O, 36% La and 19% Al), 6.72 from that at 109 cm⁻¹ (67% La, 16% O and 15% W) and 2.00 from that at 273 cm⁻¹ (77% O and 22% W). The polar vibrations' mean frequency, weighted by what each adds and taken over inverse squares, is 126 cm⁻¹.", "The lowest optical vibration's kinetic energy is 44% O, 36% La and 19% Al, and the highest one's 100% O."]}, "run_times": {"this_property": ["r²SCAN DFPT Γ-point phonons, permittivity and Born charges with their ground state (9 atoms, 96 k-points, further k-points of its own for the field's response): 13 s on 16 vCPUs (AMD EPYC)."]}}